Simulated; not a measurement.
{"formula": "MgS", "space_group": "Fm-3m", "property": "the optical frequencies, with the atoms that move in each", "method": {"name": "lattice dynamics at Γ, starting from the crystal as relaxed in PBEsol", "program": "our DFT code", "run_in": "PBEsol", "as_run": ["Our DFT code calculated the vibrations at Γ by perturbation theory in PBEsol, for the relaxed crystal."], "in_general": "The harmonic frequencies at the zone centre of the primitive cell are calculated in the ground state's own method and magnetic order, for a metal or an insulator. They leave out the longitudinal shift, anharmonicity and the rest of the zone, so they can't show that a crystal is stable. Against 15 or more crystals' measurements, r²SCAN's and HSE06's highest frequency was typically 2 or 3% off, more if soft. Our DFT code gives the force constants, or VASP the forces on displaced atoms, from which our own scripts take them. The scripts impose the crystal's symmetry and the acoustic sum rule, and find the modes."}, "notes": ["Our DFT code calculated the vibrations at Γ by perturbation theory in PBEsol, for the relaxed crystal."], "structure": {"cell": {"a": 5.183}, "sites": [["Mg", "4a", 0, 0, 0], ["S", "4b", 0.5, 0.5, 0.5]], "relaxed_in": "PBEsol", "starting_structure": "a measured one from the Crystallography Open Database"}, "values": {"lowest_optical_vibration_at_Γ_in_cm⁻¹": 242, "highest_vibration_at_Γ_without_the_longitudinal_shift_in_cm⁻¹": 242}, "notes_on_the_results": {"notes": ["Optical vibrations at Γ in cm⁻¹: 242 (×3). Its kinetic energy is 57% Mg and 43% S. In a polar crystal these are the transverse frequencies.", "Each element's frequency in cm⁻¹, if one of its atoms moved in every primitive cell, all in step, with the other atoms held, as a root mean square over sites and directions: Mg 183 and S 159. That leaves out the forces between an atom and its own copies, the nearest 3.7 Å away, so an atom that moved alone could be far faster. The root mean square of all the frequencies at Γ, with the three acoustic ones as zero, is 171 cm⁻¹."]}, "run_times": {"this_calculation": ["Our DFT code, PBEsol DFPT Γ-point phonons with their ground state (2 atoms, 7×7×7 k-mesh): 2 s on 4 vCPUs (Intel Xeon)."]}}